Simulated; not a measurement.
{"formula": "Sc3ZrAg2", "space_group": "P4/mmm", "property": "orbital make-up of the electronic states", "method": {"name": "r²SCAN, with Löwdin's projections of the states", "program": "our DFT code", "known_error": "In our tests on 61 crystals, our DFT code and VASP agreed within 0.05 eV on a centre and 1 point on a share nine times in ten, but another choice of orbitals often changes a share by 10 to 60% of itself, and typically moves a centre by 0.1 eV, or by 0.3 for an early metal's d and 0.7 for a metal's p."}, "notes": ["Our DFT code projects the states on free atoms' orbitals, made orthogonal by Löwdin's method, and our own script averages over energy, so counts and shares are approximate.", "A shell's centre is the mean energy of the middle 80% of its filled states, over all its element's atoms, and its marks are the means around their 10% and 90% points. Its count includes its share of the bonds, so a formally empty shell has one too.", "Energies are from the Fermi level, and states are counted down to −12 eV, or −17 for Sc 3d and Zr 4d. A shell may have gaps between its marks, so its centre is a mean and needn't be a level. Weight in a distant band can pull a mark far out, and the centre too.", "Densities of states are of both spins, and are converged to about 5%, except beside narrow peaks and in dips. Those at the Fermi level are averaged over about 0.1 eV, so beside a steep edge they take in its tail.", "The rest of the states lies in shells that aren't named, such as most elements' outer s, or in no orbital, as between the atoms. Most metals' empty p shells aren't projected on, so their neighbours' counts and shares take in part of that weight.", "The d shell of Sc is wide enough to take in part of the neighbours' states, so its weight in the filled states and at the Fermi level can be too high."], "values": {"filled_shells": {"Sc 3d": {"electrons_per_atom": 1.8, "centre_eV": -1.38, "lower_mark_eV": -4.7, "upper_mark_eV": -0.2}, "Zr 4d": {"electrons_per_atom": 3.3, "centre_eV": -1.01, "lower_mark_eV": -2.1, "upper_mark_eV": -0.3}, "Ag 4d": {"electrons_per_atom": 9.7, "centre_eV": -5.37, "lower_mark_eV": -5.8, "upper_mark_eV": -4.8}}, "states_at_the_fermi_level_per_eV_per_atom": 0.87, "mean_states_per_eV_per_atom_in_ranges_from_the_fermi_level": {"−1.5 to 0 eV": 0.86, "−0.3 to 0 eV": 0.91, "0 to 0.3 eV": 1.08, "0 to 1.5 eV": 1.07}, "shares_at_the_fermi_level_percent": {"Sc 3d": 52, "Zr 4d": 23, "Ag 4d": 2, "the rest": 23}, "states_at_the_fermi_level_per_eV_per_atom_of_its_element": {"Sc 3d": 0.9, "Zr 4d": 1.2, "Ag 4d": 0.052}}, "structure": {"cell": {"a": 3.333, "c": 11.45}, "sites": [["Sc", "1a", 0, 0, 0], ["Sc", "2g", 0, 0, 0.3111], ["Zr", "1d", 0.5, 0.5, 0.5], ["Ag", "2h", 0.5, 0.5, 0.1551]], "relaxed_in": "r²SCAN", "starting_structure": "a calculated one from the Alexandria database"}, "ground_state": {"method": "r²SCAN", "program": "our DFT code", "energy_above_hull_meV_per_atom": 22, "magnetic_order": "none"}, "notes_on_the_results": {"notes": ["Within 1.5 eV of the Fermi level the density of states, per eV and atom and averaged over about 0.1 eV, is highest (1.46) at the upper end of that range. Within 1.5 eV of the Fermi level it is lowest (0.49) at the lower end of that range."]}, "run_times": {"this_property": ["Our DFT code, r²SCAN single point with density of states (6 atoms, 363 k-points, 2,400-point k-mesh for the density of states): 32 s on 4 vCPUs (AMD EPYC)."]}}